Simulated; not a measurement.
{"material": "amorphous Ba₀.₈Zr₀.₂O₁.₂ on InGaAs₂", "family": "amorphous insulators on silicon, germanium and other cubic channels", "design": {"channel": "InGaAs2", "host": "Ba", "guest": "Zr", "share": 0.2, "nitrogen": 0}, "what": "one periodic stack of amorphous Ba₀.₈Zr₀.₂O₁.₂ and InGaAs₂(001), with two interfaces", "formula": "Ba44Ga24In24Zr11As40O78", "method": "A stack is periodic, with two abrupt interfaces on InGaAs₂(001), and has no native oxide, interlayer, hydrogen or fixed charge. Both of the channel's faces end in Ga and In. The insulator has just enough extra anions to take the electrons of the faces' cut bonds. The channel is an unstrained, ordered cell of eight atoms, and not a random alloy. The insulator was melted and quenched between the faces by the learned potential PET-MAD, with every mass set to 25 u, under restraints that keep the channel whole, its back bonds free of anions, the anions apart and the film unpolarised. Then r²SCAN relaxed it for up to about eight steps at one k-point, with the channel's inner planes held, and lined up the two sides by the potentials at their atoms. The insulator's edges are medians over 6 cells of the glass alone, which PET-MAD quenched and r²SCAN relaxed. They are from PBE0 with 1/ε∞ of exact exchange, in one snapshot of PET-MAD's zero-point and 300 K vibrations. The channel's edges are HSE06's at r²SCAN's lattice, with the valence edge raised as spin–orbit coupling raises r²SCAN's. The code is our DFT code, but for the channel's lattice and spin–orbit shift and the glass's ε∞, which are VASP's.", "check_against_measurements": {"summary": "This method failed its check, against internal photoemission from one group on 12 channels and photoemission from seven groups on silicon. Between channels, a change in the insulator's conduction edge over the channel's valence edge was 0.68 eV off (root mean square), where 0.5 was allowed and predicting no change gives 0.70. A change of insulator was 0.69 eV off for electrons, against 0.64, and 0.87 for holes, against 0.92. Without silica, both were about twice as far off as predicting no change. Against internal photoemission, the conduction edges of insulators other than silica lay 0.5 eV too low on silicon, on average, and 0.5 eV too high on germanium. Barriers for holes were 0.7 eV too high on average, and Al₂O₃'s and HfO₂'s on silicon 0.9 to 2.3 eV too high. Nine of the alloy channels weren't compared, SiGe among them. The channel's gap, which the barrier for electrons subtracts, is unchecked, as are the density, the permittivity and the bonds.", "properties": {}}, "caveats": ["The potential feels no long-range field, and it sets where the ions near the interface end up, and so the interface's dipole. Melting eight pairs again in r²SCAN moved their mean barriers by up to 0.7 eV, and the standard errors leave that out.", "A stack has a gap if r²SCAN gives it over 0.3 eV at its one k-point. The others are averaged in, and the mean is unsound if they are the majority.", "By our own rule, a cell is partly crystallised if its cations' strongest Bragg peak is over half a perfect crystal's. Glassy ones have 0.15 to 0.4 of it, and some lie between.", "The hybrid's gaps of these glasses can miss those of real films by about 2 eV either way. Silica's is 9.9 eV against a measured 8.9 (Afanas'ev and Stesmans, 2000)."], "this_stack": {"electron_barrier_ev": 2.093, "hole_barrier_ev": 1.592, "r2scan_gap_at_one_k_point_ev": 1.566}, "mean_of_all_stacks": {"electron_barrier_ev": 1.946, "hole_barrier_ev": 1.739, "percent_with_a_gap": 100.0}, "partly_crystallised": false, "strongest_bragg_peak_of_the_cations": 0.196, "mean_atom_of_the_channel_faces": {"bonds_to_insulator_anions": 1.938, "bonds_to_insulator_cations": 0.0, "bonds_along_the_face": 0.0, "share_with_under_four_bonds": 0.062}, "largest_force_left_ev_angstrom": 0.089, "quench_ps": 13.8, "structure_from_learned_potential": {"lattice_angstrom": [[11.782, 0.0, 0.0], [0.0, 11.782, 0.0], [0.0, 0.0, 38.249]], "sites_fractional": [["Ga", 0.9979, 0.0489, 0.3852], ["In", 0.241, 0.2359, 0.379], ["Ga", 0.0198, 0.5353, 0.3922], ["In", 0.2215, 0.7231, 0.3709], ["Ga", 0.5094, 0.986, 0.3839], ["In", 0.7164, 0.2178, 0.3862], ["Ga", 0.5161, 0.5111, 0.3852], ["In", 0.739, 0.7324, 0.3888], ["As", 0.1094, 0.384, 0.3496], ["As", 0.3918, 0.1193, 0.3461], ["As", 0.1023, 0.8872, 0.347], ["As", 0.3929, 0.6232, 0.3447], ["As", 0.6132, 0.3713, 0.3482], ["As", 0.8754, 0.1382, 0.344], ["As", 0.6228, 0.8655, 0.3464], ["As", 0.8891, 0.6283, 0.3499], ["Ga", 0.0014, 0.258, 0.3077], ["In", 0.2501, 0.0001, 0.3082], ["Ga", 0.9978, 0.7517, 0.3083], ["In", 0.2474, 0.4953, 0.3078], ["Ga", 0.4988, 0.2494, 0.3079], ["In", 0.7502, 0.9976, 0.3075], ["Ga", 0.503, 0.7526, 0.3066], ["In", 0.7529, 0.4997, 0.3099], ["As", 0.1151, 0.125, 0.2695], ["As", 0.385, 0.375, 0.2695], ["As", 0.1151, 0.625, 0.2695], ["As", 0.385, 0.875, 0.2695], ["As", 0.6151, 0.125, 0.2695], ["As", 0.885, 0.375, 0.2695], ["As", 0.6151, 0.625, 0.2695], ["As", 0.885, 0.875, 0.2695], ["Ga", 0.0, 0.0, 0.231], ["In", 0.25, 0.25, 0.231], ["Ga", 0.0, 0.5, 0.231], ["In", 0.25, 0.75, 0.231], ["Ga", 0.5, 0.0, 0.231], ["In", 0.75, 0.25, 0.231], ["Ga", 0.5, 0.5, 0.231], ["In", 0.75, 0.75, 0.231], ["As", 0.1151, 0.375, 0.1925], ["As", 0.385, 0.125, 0.1925], ["As", 0.1151, 0.875, 0.1925], ["As", 0.385, 0.625, 0.1925], ["As", 0.6151, 0.375, 0.1925], ["As", 0.885, 0.125, 0.1925], ["As", 0.6151, 0.875, 0.1925], ["As", 0.885, 0.625, 0.1925], ["Ga", 0.0, 0.25, 0.154], ["In", 0.25, 0.0, 0.154], ["Ga", 0.0, 0.75, 0.154], ["In", 0.25, 0.5, 0.154], ["Ga", 0.5, 0.25, 0.154], ["In", 0.75, 0.0, 0.154], ["Ga", 0.5, 0.75, 0.154], ["In", 0.75, 0.5, 0.154], ["As", 0.1151, 0.125, 0.1155], ["As", 0.385, 0.375, 0.1155], ["As", 0.1151, 0.625, 0.1155], ["As", 0.385, 0.875, 0.1155], ["As", 0.6151, 0.125, 0.1155], ["As", 0.885, 0.375, 0.1155], ["As", 0.6151, 0.625, 0.1155], ["As", 0.885, 0.875, 0.1155], ["Ga", 0.003, 0.0018, 0.0776], ["In", 0.2487, 0.2522, 0.077], ["Ga", 0.9941, 0.5051, 0.0792], ["In", 0.246, 0.7573, 0.077], ["Ga", 0.4993, 0.0022, 0.0775], ["In", 0.7496, 0.2483, 0.0755], ["Ga", 0.502, 0.4966, 0.0766], ["In", 0.746, 0.7508, 0.0771], ["As", 0.1155, 0.3904, 0.0419], ["As", 0.3695, 0.1129, 0.0393], ["As", 0.1175, 0.8865, 0.0371], ["As", 0.3844, 0.6288, 0.0391], ["As", 0.6055, 0.3641, 0.0357], ["As", 0.8991, 0.1292, 0.0373], ["As", 0.6206, 0.8862, 0.0386], ["As", 0.8761, 0.6186, 0.039], ["Ga", 0.0114, 0.271, 0.0013], ["In", 0.2611, 0.9915, 0.9919], ["Ga", 0.9949, 0.7543, 0.0061], ["In", 0.2081, 0.5486, 0.0044], ["Ga", 0.4729, 0.2242, 0.9978], ["In", 0.7963, 0.9696, 0.0032], ["Ga", 0.488, 0.771, 0.0037], ["In", 0.7695, 0.4645, 0.0008], ["O", 0.2968, 0.2673, 0.8997], ["Ba", 0.2953, 0.2721, 0.5529], ["O", 0.6045, 0.4041, 0.8111], ["O", 0.6293, 0.4301, 0.6533], ["O", 0.7948, 0.2554, 0.4324], ["O", 0.3784, 0.5007, 0.8281], ["O", 0.2745, 0.4812, 0.573], ["Ba", 0.8449, 0.3686, 0.655], ["Ba", 0.3571, 0.976, 0.7913], ["O", 0.0931, 0.6634, 0.9806], ["Ba", 0.0222, 0.1153, 0.7933], ["Ba", 0.0503, 0.8453, 0.8494], ["Ba", 0.6724, 0.8181, 0.8159], ["O", 0.708, 0.3755, 0.5093], ["O", 0.966, 0.4768, 0.4327], ["Ba", 0.7334, 0.9068, 0.6331], ["Ba", 0.5443, 0.9692, 0.546], ["Ba", 0.0915, 0.8814, 0.7011], ["O", 0.576, 0.0077, 0.8103], ["O", 0.898, 0.8402, 0.9786], ["Ba", 0.7726, 0.711, 0.7192], ["O", 0.2735, 0.289, 0.4296], ["Ba", 0.6685, 0.6557, 0.9098], ["O", 0.1714, 0.3923, 0.4875], ["O", 0.3788, 0.1705, 0.7613], ["Zr", 0.2465, 0.9248, 0.5268], ["Ba", 0.1664, 0.2513, 0.6609], ["Zr", 0.2324, 0.3361, 0.943], ["O", 0.5652, 0.6024, 0.5877], ["O", 0.5344, 0.2493, 0.5637], ["Ba", 0.9074, 0.394, 0.7658], ["O", 0.9523, 0.974, 0.8959], ["O", 0.922, 0.5703, 0.7062], ["Ba", 0.609, 0.2054, 0.7773], ["O", 0.1367, 0.029, 0.6578], ["O", 0.7241, 0.9043, 0.5087], ["Ba", 0.1734, 0.4366, 0.8556], ["O", 0.0879, 0.4723, 0.6438], ["Ba", 0.7493, 0.0421, 0.4556], ["O", 0.124, 0.2266, 0.9704], ["O", 0.7161, 0.4855, 0.9497], ["O", 0.2295, 0.0177, 0.4833], ["Ba", 0.3373, 0.6688, 0.7193], ["Ba", 0.355, 0.0345, 0.8819], ["O", 0.494, 0.6991, 0.8223], ["Ba", 0.0442, 0.2678, 0.4476], ["Ba", 0.4125, 0.6048, 0.5382], ["O", 0.0066, 0.346, 0.7064], ["Zr", 0.5363, 0.5457, 0.7938], ["O", 0.4304, 0.3464, 0.4964], ["Ba", 0.1171, 0.8988, 0.4435], ["O", 0.7021, 0.6977, 0.655], ["O", 0.3353, 0.047, 0.5526], ["Ba", 0.4707, 0.7122, 0.4489], ["O", 0.7114, 0.8716, 0.8931], ["O", 0.557, 0.1409, 0.9689], ["O", 0.2304, 0.466, 0.7162], ["O", 0.6698, 0.6414, 0.7767], ["Ba", 0.3976, 0.1067, 0.4528], ["Ba", 0.4718, 0.3737, 0.6958], ["O", 0.4023, 0.8109, 0.8882], ["O", 0.897, 0.7176, 0.9089], ["Ba", 0.0875, 0.1284, 0.908], ["O", 0.1232, 0.2331, 0.5953], ["O", 0.9017, 0.8461, 0.5893], ["O", 0.8962, 0.6915, 0.5189], ["O", 0.5434, 0.9928, 0.6154], ["Ba", 0.4253, 0.0636, 0.7054], ["O", 0.1285, 0.1174, 0.4004], ["O", 0.864, 0.4941, 0.6031], ["O", 0.0736, 0.662, 0.5799], ["Ba", 0.7394, 0.538, 0.5532], ["Ba", 0.0569, 0.4303, 0.575], ["O", 0.2334, 0.9949, 0.9384], ["Zr", 0.8537, 0.8757, 0.9228], ["O", 0.0787, 0.3358, 0.8028], ["Ba", 0.4852, 0.5076, 0.9637], ["O", 0.6253, 0.6058, 0.4049], ["Ba", 0.7464, 0.4569, 0.4475], ["O", 0.2546, 0.5072, 0.953], ["Ba", 0.9977, 0.0579, 0.6071], ["Ba", 0.7295, 0.2283, 0.9435], ["O", 0.4413, 0.4761, 0.4248], ["Ba", 0.7489, 0.0635, 0.8513], ["Ba", 0.2794, 0.3595, 0.7715], ["O", 0.3802, 0.8226, 0.5244], ["Zr", 0.5872, 0.5862, 0.6383], ["Ba", 0.3171, 0.0181, 0.6168], ["O", 0.4756, 0.5563, 0.8967], ["O", 0.9444, 0.0053, 0.4272], ["Zr", 0.3887, 0.6541, 0.8622], ["O", 0.2193, 0.6527, 0.8699], ["O", 0.635, 0.6561, 0.4965], ["O", 0.0903, 0.3762, 0.913], ["O", 0.11, 0.8122, 0.5065], ["Ba", 0.0926, 0.5982, 0.4801], ["O", 0.7643, 0.004, 0.9515], ["O", 0.5767, 0.1255, 0.4943], ["Ba", 0.931, 0.668, 0.6346], ["O", 0.8985, 0.3548, 0.9804], ["Zr", 0.5756, 0.2762, 0.5158], ["O", 0.1352, 0.9109, 0.5695], ["O", 0.4401, 0.6014, 0.6629], ["O", 0.4552, 0.505, 0.7509], ["O", 0.8384, 0.1984, 0.7724], ["Ba", 0.8145, 0.1048, 0.7071], ["Ba", 0.9691, 0.5304, 0.9383], ["O", 0.7786, 0.7812, 0.4391], ["O", 0.2929, 0.8869, 0.7364], ["Zr", 0.3244, 0.4204, 0.4619], ["Zr", 0.7645, 0.7585, 0.4909], ["O", 0.5652, 0.7213, 0.9651], ["O", 0.6059, 0.0904, 0.4053], ["O", 0.6088, 0.1801, 0.7096], ["O", 0.1274, 0.6414, 0.4086], ["O", 0.8135, 0.1483, 0.6408], ["O", 0.1906, 0.0171, 0.8451], ["O", 0.3774, 0.3193, 0.9743], ["O", 0.8564, 0.8949, 0.6939], ["O", 0.9124, 0.9418, 0.8142], ["Zr", 0.08, 0.5078, 0.6945], ["Ba", 0.5008, 0.3502, 0.8688], ["Zr", 0.015, 0.7888, 0.554], ["Ba", 0.2534, 0.6113, 0.6224], ["O", 0.1428, 0.6756, 0.6832], ["Ba", 0.5939, 0.2011, 0.6269], ["Ba", 0.2433, 0.7611, 0.9329], ["O", 0.6495, 0.2072, 0.8855], ["O", 0.3788, 0.2038, 0.6584], ["Ba", 0.5542, 0.9417, 0.9414], ["O", 0.4277, 0.9148, 0.4179], ["O", 0.3128, 0.5852, 0.4758], ["O", 0.377, 0.8577, 0.9825]]}, "structure_after_r2scan": {"lattice_angstrom": [[11.782, 0.0, 0.0], [0.0, 11.782, 0.0], [0.0, 0.0, 38.249]], "sites_fractional": [["Ga", 0.0008, 0.0448, 0.3837], ["In", 0.2442, 0.2361, 0.3783], ["Ga", 0.0127, 0.5319, 0.3926], ["In", 0.2196, 0.7218, 0.3741], ["Ga", 0.5158, 0.9842, 0.384], ["In", 0.7217, 0.2196, 0.3858], ["Ga", 0.5153, 0.5102, 0.3875], ["In", 0.7385, 0.7293, 0.3908], ["As", 0.1101, 0.3848, 0.3496], ["As", 0.3941, 0.1169, 0.3461], ["As", 0.1021, 0.8836, 0.3475], ["As", 0.3914, 0.6243, 0.3467], ["As", 0.611, 0.3716, 0.3486], ["As", 0.8778, 0.1392, 0.343], ["As", 0.6256, 0.861, 0.3463], ["As", 0.8869, 0.6285, 0.3497], ["Ga", 0.0033, 0.2585, 0.3078], ["In", 0.2498, 0.9995, 0.3089], ["Ga", 0.997, 0.7504, 0.3084], ["In", 0.2489, 0.4972, 0.3086], ["Ga", 0.4987, 0.2487, 0.3082], ["In", 0.7502, 0.9978, 0.3082], ["Ga", 0.502, 0.7513, 0.3073], ["In", 0.7512, 0.4983, 0.3105], ["As", 0.1151, 0.125, 0.2695], ["As", 0.385, 0.375, 0.2695], ["As", 0.1151, 0.625, 0.2695], ["As", 0.385, 0.875, 0.2695], ["As", 0.6151, 0.125, 0.2695], ["As", 0.885, 0.375, 0.2695], ["As", 0.6151, 0.625, 0.2695], ["As", 0.885, 0.875, 0.2695], ["Ga", 0.0, 0.0, 0.231], ["In", 0.25, 0.25, 0.231], ["Ga", 0.0, 0.5, 0.231], ["In", 0.25, 0.75, 0.231], ["Ga", 0.5, 0.0, 0.231], ["In", 0.75, 0.25, 0.231], ["Ga", 0.5, 0.5, 0.231], ["In", 0.75, 0.75, 0.231], ["As", 0.1151, 0.375, 0.1925], ["As", 0.385, 0.125, 0.1925], ["As", 0.1151, 0.875, 0.1925], ["As", 0.385, 0.625, 0.1925], ["As", 0.6151, 0.375, 0.1925], ["As", 0.885, 0.125, 0.1925], ["As", 0.6151, 0.875, 0.1925], ["As", 0.885, 0.625, 0.1925], ["Ga", 0.0, 0.25, 0.154], ["In", 0.25, 0.0, 0.154], ["Ga", 0.0, 0.75, 0.154], ["In", 0.25, 0.5, 0.154], ["Ga", 0.5, 0.25, 0.154], ["In", 0.75, 0.0, 0.154], ["Ga", 0.5, 0.75, 0.154], ["In", 0.75, 0.5, 0.154], ["As", 0.1151, 0.125, 0.1155], ["As", 0.385, 0.375, 0.1155], ["As", 0.1151, 0.625, 0.1155], ["As", 0.385, 0.875, 0.1155], ["As", 0.6151, 0.125, 0.1155], ["As", 0.885, 0.375, 0.1155], ["As", 0.6151, 0.625, 0.1155], ["As", 0.885, 0.875, 0.1155], ["Ga", 0.0035, 0.0011, 0.0771], ["In", 0.2516, 0.2491, 0.0764], ["Ga", 0.9949, 0.5039, 0.0784], ["In", 0.2477, 0.7554, 0.0765], ["Ga", 0.5006, 0.0006, 0.0767], ["In", 0.7511, 0.2463, 0.0753], ["Ga", 0.5036, 0.4945, 0.0761], ["In", 0.7473, 0.7488, 0.0766], ["As", 0.1176, 0.3876, 0.0417], ["As", 0.3715, 0.1095, 0.038], ["As", 0.1186, 0.885, 0.0369], ["As", 0.3865, 0.6265, 0.0385], ["As", 0.6053, 0.3598, 0.0355], ["As", 0.8987, 0.1261, 0.0366], ["As", 0.6213, 0.8832, 0.0378], ["As", 0.8764, 0.6156, 0.0378], ["Ga", 0.0141, 0.2664, 0.001], ["In", 0.262, 0.9868, 0.9902], ["Ga", 0.9969, 0.752, 0.0053], ["In", 0.2113, 0.5444, 0.0035], ["Ga", 0.4759, 0.2207, 0.9962], ["In", 0.7966, 0.9645, 0.0019], ["Ga", 0.4901, 0.7679, 0.0022], ["In", 0.7714, 0.4563, 0.9999], ["O", 0.2988, 0.2607, 0.8992], ["Ba", 0.2777, 0.2552, 0.5521], ["O", 0.592, 0.3885, 0.8094], ["O", 0.6128, 0.4035, 0.6541], ["O", 0.7913, 0.2544, 0.4333], ["O", 0.3762, 0.4891, 0.829], ["O", 0.2549, 0.4607, 0.5735], ["Ba", 0.8275, 0.3419, 0.6582], ["Ba", 0.3524, 0.9399, 0.7913], ["O", 0.098, 0.6619, 0.9806], ["Ba", 0.0369, 0.0956, 0.7922], ["Ba", 0.0446, 0.8288, 0.8496], ["Ba", 0.6524, 0.8059, 0.8208], ["O", 0.6981, 0.356, 0.5119], ["O", 0.9566, 0.47, 0.4322], ["Ba", 0.7132, 0.8815, 0.635], ["Ba", 0.523, 0.9607, 0.5446], ["Ba", 0.0797, 0.8549, 0.7023], ["O", 0.5656, 0.9927, 0.8085], ["O", 0.9006, 0.8374, 0.9773], ["Ba", 0.7615, 0.6881, 0.7227], ["O", 0.2839, 0.2752, 0.429], ["Ba", 0.6791, 0.6424, 0.9099], ["O", 0.1692, 0.3656, 0.4866], ["O", 0.3615, 0.1442, 0.7604], ["Zr", 0.2268, 0.8922, 0.5234], ["Ba", 0.1525, 0.2243, 0.6633], ["Zr", 0.2322, 0.3258, 0.9426], ["O", 0.551, 0.5781, 0.5887], ["O", 0.5199, 0.2129, 0.563], ["Ba", 0.8969, 0.3677, 0.7694], ["O", 0.9419, 0.973, 0.8921], ["O", 0.9125, 0.5448, 0.7121], ["Ba", 0.5846, 0.1864, 0.7756], ["O", 0.1281, 0.0021, 0.6591], ["O", 0.7061, 0.8933, 0.5076], ["Ba", 0.1746, 0.4251, 0.8556], ["O", 0.0674, 0.4439, 0.6465], ["Ba", 0.7346, 0.0417, 0.4562], ["O", 0.1262, 0.2164, 0.9707], ["O", 0.714, 0.473, 0.9492], ["O", 0.199, 0.9625, 0.4767], ["Ba", 0.3246, 0.6453, 0.72], ["Ba", 0.3486, 0.0306, 0.8791], ["O", 0.4616, 0.6976, 0.8152], ["Ba", 0.026, 0.2539, 0.4438], ["Ba", 0.3971, 0.5785, 0.5394], ["O", 0.9947, 0.3184, 0.7097], ["Zr", 0.5218, 0.532, 0.7935], ["O", 0.4225, 0.3513, 0.5019], ["Ba", 0.0463, 0.8514, 0.4464], ["O", 0.6873, 0.6705, 0.6575], ["O", 0.311, 0.0277, 0.5441], ["Ba", 0.4541, 0.7071, 0.4531], ["O", 0.7092, 0.8542, 0.8933], ["O", 0.5574, 0.141, 0.9656], ["O", 0.2208, 0.4381, 0.7162], ["O", 0.659, 0.6285, 0.7809], ["Ba", 0.3619, 0.0764, 0.454], ["Ba", 0.4503, 0.3523, 0.6949], ["O", 0.399, 0.8078, 0.8845], ["O", 0.91, 0.7165, 0.9076], ["Ba", 0.0821, 0.1218, 0.9064], ["O", 0.1156, 0.2027, 0.5973], ["O", 0.887, 0.8235, 0.5925], ["O", 0.8757, 0.6777, 0.522], ["O", 0.5216, 0.9699, 0.6141], ["Ba", 0.4065, 0.0366, 0.7037], ["O", 0.1263, 0.1218, 0.3977], ["O", 0.8433, 0.4689, 0.6063], ["O", 0.0529, 0.6341, 0.5831], ["Ba", 0.7288, 0.5232, 0.5549], ["Ba", 0.0371, 0.4037, 0.5805], ["O", 0.2312, 0.9883, 0.9369], ["Zr", 0.8522, 0.8719, 0.9209], ["O", 0.0771, 0.3182, 0.8043], ["Ba", 0.484, 0.504, 0.9612], ["O", 0.6231, 0.6069, 0.4066], ["Ba", 0.7306, 0.4522, 0.4505], ["O", 0.2487, 0.4986, 0.9518], ["Ba", 0.9813, 0.0315, 0.6099], ["Ba", 0.7367, 0.2207, 0.9403], ["O", 0.4487, 0.466, 0.4275], ["Ba", 0.766, 0.0664, 0.8405], ["Ba", 0.272, 0.3382, 0.7722], ["O", 0.3662, 0.7972, 0.5209], ["Zr", 0.5738, 0.5598, 0.6393], ["Ba", 0.2936, 0.0052, 0.6121], ["O", 0.4839, 0.5587, 0.8935], ["O", 0.9346, 0.016, 0.4255], ["Zr", 0.3838, 0.6495, 0.86], ["O", 0.2163, 0.6437, 0.8695], ["O", 0.6281, 0.6401, 0.4944], ["O", 0.0883, 0.362, 0.913], ["O", 0.0894, 0.7765, 0.5091], ["Ba", 0.0844, 0.5673, 0.4836], ["O", 0.7633, 0.9978, 0.9505], ["O", 0.5544, 0.1174, 0.4908], ["Ba", 0.9135, 0.6435, 0.6385], ["O", 0.9028, 0.3514, 0.9796], ["Zr", 0.5614, 0.2606, 0.5165], ["O", 0.1233, 0.8853, 0.5695], ["O", 0.4255, 0.5742, 0.6632], ["O", 0.4474, 0.4857, 0.7503], ["O", 0.8295, 0.1707, 0.7791], ["Ba", 0.8017, 0.0761, 0.71], ["Ba", 0.9814, 0.5262, 0.938], ["O", 0.7974, 0.7723, 0.4408], ["O", 0.2852, 0.862, 0.735], ["Zr", 0.3226, 0.4049, 0.4625], ["Zr", 0.754, 0.747, 0.4917], ["O", 0.5668, 0.7146, 0.9641], ["O", 0.6165, 0.0878, 0.402], ["O", 0.5961, 0.1481, 0.7095], ["O", 0.1161, 0.641, 0.4095], ["O", 0.8013, 0.1222, 0.6434], ["O", 0.181, 0.0095, 0.8438], ["O", 0.3772, 0.3165, 0.9741], ["O", 0.8444, 0.8681, 0.6935], ["O", 0.9201, 0.9237, 0.8102], ["Zr", 0.0658, 0.4799, 0.6972], ["Ba", 0.5102, 0.3444, 0.8691], ["Zr", 0.0001, 0.7641, 0.5574], ["Ba", 0.2359, 0.5879, 0.6246], ["O", 0.1269, 0.6477, 0.6845], ["Ba", 0.5772, 0.1746, 0.6281], ["Ba", 0.2429, 0.7579, 0.9312], ["O", 0.6684, 0.2048, 0.8809], ["O", 0.3643, 0.182, 0.657], ["Ba", 0.5543, 0.9362, 0.938], ["O", 0.4439, 0.9086, 0.4188], ["O", 0.2976, 0.5682, 0.4748], ["O", 0.3792, 0.8542, 0.9807]]}, "definitions": "The barrier for holes is the channel's valence edge less the insulator's, and that for electrons is the insulator's conduction edge less the channel's. By our own rule, the glass's valence edge passes over one filled level for every 20 anions, which in oxides usually puts it 0.2 to 0.7 eV under the highest, and with nitrogen can put it further. Its conduction edge passes over up to as many empty levels that are spread over fewer than ten atoms.", "run_times": ["r²SCAN and HSE06 on the channel's crystal in our DFT code (8 atoms): 279 s on 16 vCPUs (AMD EPYC).", "melt, quench and vibrations of the glass with PET-MAD, 6 runs (88 atoms): 732 to 1,873 s each on 4 vCPUs (AMD EPYC, Intel Xeon).", "r²SCAN relaxation of the glass in our DFT code, 6 runs (88 atoms): 224 to 3,549 s each on 16 vCPUs (AMD EPYC, Intel Xeon).", "levels of the glass in our DFT code, once with HSE06 and twice with dielectric-dependent PBE0, 6 runs (88 atoms): 292 to 3,812 s each on 16 vCPUs (AMD EPYC, Intel Xeon).", "melt and quench of the insulator on the channel with PET-MAD, 10 runs (221 atoms): 909 to 2,658 s each on 16 vCPUs (AMD EPYC).", "r²SCAN relaxation of the stack in our DFT code, 10 runs (221 atoms): 402 to 1,176 s each on 16 vCPUs (Intel Xeon)."]}